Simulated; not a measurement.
{"formula": "RbTl2Al3F12", "space_group": "R-3m", "property": "orbital make-up of the electronic states", "method": {"name": "r²SCAN, with Löwdin's projections of the states", "program": "our DFT code", "known_error": "In our tests on 61 crystals, our DFT code and VASP agreed within 0.05 eV on a centre and 1 point on a share nine times in ten, but another choice of orbitals often changes a share by 10 to 60% of itself, and typically moves a centre by 0.1 eV, or by 0.3 for an early metal's d and 0.7 for a metal's p."}, "notes": ["Our DFT code projects the states on free atoms' orbitals, made orthogonal by Löwdin's method, and our own script averages over energy, so counts and shares are approximate.", "A shell's centre is the mean energy of the middle 80% of its filled states, over all its element's atoms, and its marks are the means around their 10% and 90% points. Its count includes its share of the bonds, so a formally empty shell has one too.", "What a shell has below the lowest energy that is counted, as in the 2s bands of N, O and F, is left out, so its count can be short.", "Energies are from the valence-band top, and states are counted down to −12 eV, or −17 for Rb 4p and Tl 6s. A shell may have gaps between its marks, so its centre is a mean and needn't be a level. Weight in a distant band can pull a mark far out, and the centre too.", "The shares of the highest filled and the lowest empty state are means over any states that are degenerate with them. Those within 0.3 eV can differ, since a flatter band nearby can outweigh that state.", "The rest of the states lies in shells that aren't named, such as most elements' outer s, or in no orbital, as between the atoms. Most metals' empty p shells aren't projected on, so their neighbours' counts and shares take in part of that weight.", "These states are calculated without spin–orbit coupling, which would split Rb 4p and Tl 6p.", "The remaining notes are on the crystal's structure and ground state.", "Without spin–orbit coupling, the gap in r²SCAN of a halide of Tl or Pb is typically about 10% too narrow.", "With spin–orbit coupling a gap in r²SCAN is usually too narrow, so it needn't be nearer the real one than the gap without."], "values": {"filled_shells": {"Rb 4p": {"electrons_per_atom": 5.9, "centre_eV": -6.92, "lower_mark_eV": -7.0, "upper_mark_eV": -5.7}, "Tl 6s": {"electrons_per_atom": 1.9, "centre_eV": -0.98, "lower_mark_eV": -3.9, "upper_mark_eV": 0.0}, "Tl 6p": {"electrons_per_atom": 0.4, "centre_eV": -2.26, "lower_mark_eV": -4.4, "upper_mark_eV": -0.1}, "Al 3p": {"electrons_per_atom": 0.5, "centre_eV": -4.09, "lower_mark_eV": -5.7, "upper_mark_eV": -2.0}, "F 2p": {"electrons_per_atom": 5.7, "centre_eV": -2.49, "lower_mark_eV": -4.9, "upper_mark_eV": -1.0}}, "shares_within_0.3_eV_of_the_valence_band_top_percent": {"Tl 6s": 61, "F 2p": 32, "Tl 6p": 4, "Al 3p": 1, "the rest": 2}, "shares_within_0.3_eV_of_the_conduction_band_bottom_percent": {"Tl 6p": 82, "F 2p": 6, "Al 3p": 1, "the rest": 10}, "shares_of_the_highest_filled_state_percent": {"Tl 6s": 66, "F 2p": 28, "Tl 6p": 4, "the rest": 1}, "shares_of_the_lowest_empty_state_percent": {"Tl 6p": 81, "F 2p": 6, "Al 3p": 1, "the rest": 12}}, "structure": {"cell": {"a": 7.055, "c": 18.29}, "sites": [["Rb", "3a", 0, 0, 0], ["Tl", "6c", 0, 0, 0.3676], ["Al", "9d", 0.5, 0, 0.5], ["F", "18h", 0.1232, 0.8768, 0.1524], ["F", "18h", 0.1402, 0.8598, 0.7388]], "relaxed_in": "r²SCAN", "starting_structure": "a calculated one from the Alexandria database"}, "ground_state": {"method": "r²SCAN", "program": "our DFT code", "energy_above_hull_meV_per_atom": 14, "magnetic_order": "none"}, "notes_on_the_results": {"notes": ["The highest energy at which Rb 4p holds most of the states is −6.85 eV, and the next band begins 0.45 eV above that."]}, "run_times": {"this_property": ["Our DFT code, r²SCAN single point with density of states (18 atoms, 5×5×5 k-mesh, 10×10×10 k-mesh for the density of states): 27 s on 16 vCPUs (Intel Xeon)."]}}